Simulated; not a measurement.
{"formula": "Sr9In4", "space_group": "I4/m", "property": "Bader charges", "method": {"name": "r²SCAN, with Bader's analysis of the density", "program": "our DFT code", "known_error": "In our tests on over 100 crystals, our DFT code's and VASP's mean charges of an element differed by 0.01 e in the median, and by about 0.3 e at most, in perchlorates, where our DFT code's match a calculation with all the electrons."}, "notes": ["A Bader charge is not an oxidation state: in a salt it's usually smaller, and in an alloy it also counts how the atoms share the space.", "Our own script averages the atoms' charges, and gives any maximum of the density on a bond between two like atoms of a non-metal or metalloid to those atoms.", "Electrons between the atoms, as in an electride, count as an atom's unless the density has a maximum there."], "caution": "The crystal's structure or ground state is in some doubt; see the notes after the results.", "structure": {"cell": {"a": 13.515, "c": 5.718}, "sites": [["Sr", "2a", 0, 0, 0], ["Sr", "8h", 0.1122, 0.3796, 0], ["Sr", "8h", 0.3129, 0.6089, 0], ["In", "8h", 0.0957, 0.7608, 0]], "relaxed_in": "r²SCAN", "starting_structure": "a calculated one, made by putting other elements into a structure from the Materials Project or the Crystallography Open Database and relaxing it with the learned potential PET-OMat"}, "values": {"mean_charges_e": {"Sr": 1.15, "In": -2.49}, "mean_basin_volumes_Å3": {"Sr": 26.8, "In": 68.2}, "electrons_outside_the_atoms_per_formula_unit": 0.39}, "ground_state": {"method": "r²SCAN", "program": "our DFT code", "energy_above_hull_meV_per_atom": 19, "magnetic_order": "ferromagnetic", "kind_of_order_is_decided_in_this_method": false}, "notes_on_the_results": {"notes": ["The density has maxima away from the nuclei, whose 0.39 electrons per formula unit belong to no atom.", "The remaining notes are on the crystal's structure and ground state.", "The magnetic order is undecided, since a rougher run with opposed spins, which are slight within the atomic spheres, ended near or below parallel spins and wasn't followed up. DFT often gives a metal weak moments that the real one lacks, so this one's may not be real."]}, "run_times": {"this_property": ["Our DFT code, r²SCAN single point with Bader charges (13 atoms, 180 k-points, spin-polarised): 4.1 min on 16 vCPUs (AMD EPYC)."]}}